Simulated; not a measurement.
{"formula": "Y3Mg2Ru", "space_group": "Cmmm", "property": "optical response and colour of a metal", "method": {"name": "r²SCAN", "program": "dft", "known_error": "In our tests on 21 metals, its reflectance near 633 nm missed the measured one by 4 percentage points in the median, but by 19 to 28 in copper, TiN and AuAl₂, and in an earlier test by 38 in VN."}, "notes": ["The spectrum is that of independent particles, without local fields or spin–orbit coupling. The free electrons' damping isn't calculated, but taken as 0.1 eV. The transitions between bands are smeared by 0.1 eV, and their lifetimes, which would smooth peaks and dips, are left out.", "A reflectance is a flat surface's at normal incidence, and the colour is that of its mirror reflection in daylight. They and ε are means over polarisations. The film is free-standing and has that mean ε, and the sunlight is AM1.5G. The sphere is far smaller than the wavelength, and a value for a range is a mean over photon energy.", "The lowest plasmon is taken as the first energy at which ε₁ rises through zero with an ε₂ under 2, or under 5 if that zero is sharp. The strongest peak of energy loss can lie far higher. Over 8 eV ε₁ often grazes zero, so the plasmon can be many eV wide, and another zero could have counted. Its energy hasn't been tested against measurement."], "structure": {"cell": {"a": 5.02, "b": 14.927, "c": 7.964}, "sites": [["Y", "4k", 0, 0, 0.2807], ["Y", "8n", 0, 0.3252, 0.2909], ["Mg", "2b", 0.5, 0, 0], ["Mg", "2c", 0.5, 0, 0.5], ["Mg", "4i", 0, 0.1663, 0], ["Ru", "4j", 0, 0.161, 0.5]], "relaxed_in": "r²SCAN", "starting_structure": "a calculated one from the Alexandria database"}, "values": {"unscreened_plasma_energy_of_free_electrons_eV": 2.64, "least_unscreened_plasma_energy_over_polarisations_eV": 2.4, "polarisation_of_plasmon_and_onset": "along c", "lowest_plasmon_eV": 11.49, "interband_onset_eV": null, "reflectance_percent": {"450 nm": 52, "550 nm": 54, "633 nm": 53, "650 nm": 53}, "permittivity_at_633_nm": {"ε1": 0.6, "ε2": 20}, "interband_ε2": {"0.5 eV": 83, "0.75 eV": 41, "1 eV": 21, "1.25 eV": 18, "1.5 eV": 20, "2 eV": 20, "3 eV": 9.8, "5 eV": 6.6}, "colour_CIELAB": {"L*": 79, "a*": -1, "b*": 2, "C*": 2}, "sunlight_absorbed_by_an_opaque_piece_percent": 44, "daylight_through_a_10_nm_film_percent": 25, "width_of_hyperbolic_range_eV": 0.0, "absorption_of_a_small_sphere_in_water_um2_per_um3": {"400 to 700 nm": 19, "700 to 1350 nm": 6.9}, "mean_interband_ε2_from_800_to_2500_nm": 32}, "ground_state": {"method": "r²SCAN", "program": "dft", "energy_above_hull_meV_per_atom": 11, "magnetic_order": "none"}, "notes_on_the_results": {"notes": ["The free electrons' plasma energy is 2.64 eV (2.6 along a, 2.4 along b and 2.9 along c). The plasmon is given for light polarised along c, where the crystal conducts best. That polarisation's ε₁ first rises through zero at 1.46 eV, but with an ε₂ of 19 that is too damped to count as a plasmon. The lowest zero that is sharp, or has little loss, is the plasmon at 11.49 eV.", "For light polarised along c, the ε₂ of the transitions between bands is already over 1 at 0.3 eV, the lowest energy that is looked at, so no onset is given. A clear window, in which it stays under 1 just above the plasmon, is looked for only where the plasmon lies under 5 eV.", "At 633 nm, by axis, ε is 0.34 + 19i along a, 2.8 + 20i along b and −1.3 + 21i along c. Depending on the polarisation, it reflects 53% along a, 52% along b and 56% along c, a contrast of 4 points.", "The absorption of a small sphere of it in water has no strong, clear peak between 0.5 and 5 eV, but rises to 82 μm² per μm³ by 5 eV. The sphere's plasmon needs ε₁ near −3.5 and a small ε₂.", "From 1.21 eV to 1.46 eV, ε₁ is negative for one polarisation and positive for another, and that is the widest of several such stretches. But to count as hyperbolic it has to be larger in size than ε₂ in both, and no such range is 0.05 eV wide. Within that stretch it comes nearest at 1.25 eV, where ε is 0.88 + 16i along a, 1.3 + 18i along b and −1.4 + 20i along c."]}, "run_times": {"this_property": ["r²SCAN single point with independent-particle optics (12 atoms, 192 k-points, 123 empty bands, k·p interpolation between the k-points): 30 min on 4 vCPUs (AMD EPYC)."]}}